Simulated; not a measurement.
{"subject": "Diffusion of one Zr adatom on Ir(100)", "series": ["Adatoms on Ir(100), in which the adatom changes", "Zr adatoms on metals' fcc (100) faces, in which the substrate's metal changes"], "substrate": "The cell has Ir₈₀ and one adatom, in 10.84 × 10.84 Å at 90°, and is 23.2 Å high. It was cut from the fcc crystal (a = 3.834 Å in r²SCAN+rVV10), with close-packed rows along x, and its lowest 32 atoms are held. The clean slab was relaxed in each semilocal method, also from one random shake, which found nothing lower by over 0.02 eV. No other reconstruction was tried, whatever the real face does.", "method": {"r²SCAN+rVV10": "Plane-wave PAW in the DFT code, with a cutoff of 570 eV (the middle of a smooth one), 3 × 3 k-points centred on Γ, Gaussian smearing of 0.15 eV extrapolated to zero, and a dipole correction. Sites and saddles were run without spin, unless a test of each found a lower magnetic state. Each site and saddle is converged to 0.03 eV/Å on DFT's own forces, and each saddle's DFT curvature along its path is negative or nearly zero, unless a doubt says otherwise. Forces had an SCF tolerance of 1e-6 eV an atom, which is looser than the default. Each energy had the default, and the program's search for lower electronic states.", "PBEsol": "Converged in the same way at its own lattice constant (-0.1%), with a cutoff of 420 eV. Its points began at r²SCAN+rVV10's, and it had no search of its own for other sites or paths.", "RPBE": "Converged in the same way at its own lattice constant (+1.4%), with a cutoff of 420 eV. Its points began at r²SCAN+rVV10's, and it had no search of its own for other sites or paths.", "search": "The learned potential PET-MAD-S v1.6.0 and then PET-OMAD-S v1.0.0, corrected to this case's 17 r²SCAN+rVV10 points, proposed the structures. From 5 unlike places it found 1 site and traced 1 path between sites, and 2 exchanges with one surface atom, of which DFT followed the lowest if it came within about 0.6 eV of the hops. Every energy here is DFT's, but which sites a saddle joins, and the stability of each point in other directions, rest on that corrected potential.", "left_out": "The energies have no zero-point or thermal part, and no spin–orbit coupling. The cell is neutral, and the surface has no defects but those named."}, "known_errors": ["Against 87 measured barriers on flat faces, mostly of metals, r²SCAN+rVV10's median error is 26% (0.08 eV), more often too high than too low, which misses our mark of 20%. Between cases that share an adatom or a substrate and differ by over 0.1 eV, it has the right order in 169 of 186 pairs, with a mean error of 47% of the mean difference. The measurements have errors too, and those of different laboratories sometimes differ severalfold. On the 67 that all three have, the median errors are 25% in r²SCAN+rVV10, 26% in PBEsol and 19% in RPBE.", "Against 26 measured adsorption energies of metal atoms, nearly all on metals, r²SCAN+rVV10's median error is 26% (0.53 eV; always guessing the measured median gives 15%), and it binds too strongly in 21. That misses our mark of 10%.", "A harder search from other starts, begun on another potential, was made for 24 random cases of this sort. It changed none of 31 barriers by over 0.03 eV, and 2 more had a value in only one of the searches. Rearranged structures are only met by chance, and it met one over 0.1 eV below the usual search's lowest in 1 of those cases. In one its lowest site was 1.6 eV (20%) higher.", "In 15 random cases on flat metals, two more layers with a finer k-mesh and more vacuum changed barriers by a mean of 0.01 eV (2% of their mean size) and at most 0.03 eV, and adsorption energies by a mean of 0.04 eV (1% or less of their mean size) and at most 0.14 eV. In 1 case the larger cell gave no barrier. In one more the two cells' lowest sites were unlike structures, 2.8 eV apart.", "In 11 random cases on flat metals, a wider cell changed barriers by a mean of 0.01 eV (3% of their mean size) and at most 0.07 eV, and adsorption energies by a mean of 0.04 eV (1% of their mean size) and at most 0.11 eV. In one more the two cells' lowest sites were unlike structures, 1.1 eV apart."], "meanings": "An adsorption energy is from the clean slab and the free atom, and is negative where the atom binds. A barrier for hopping is the highest saddle on the lowest route that was found from the adatom's lowest site to a copy of it, less that site's energy. A structure counts as rearranged, and not as a site, if an atom of the slab has left its place, or if the adatom lies over 2 Å below where it would touch the slab from above (by covalent radii). In an exchange the adatom takes a surface atom's place, and that atom becomes the adatom. Its barrier also counts from the lowest site.", "energies_eV": {"barrier for hopping, in the easiest direction": {"r²SCAN+rVV10": 1.077, "PBEsol": 1.087, "RPBE": 1.0}, "barrier for exchange with a surface atom": {"r²SCAN+rVV10": 1.705, "PBEsol": 1.822, "RPBE": 1.474}, "adsorption energy": {"r²SCAN+rVV10": -8.715, "PBEsol": -9.25, "RPBE": -7.965}}, "agreement_between_methods": ["The barrier for hopping spans 0.087 eV among these 3 methods, or 8% of their mean size.", "The adsorption energy spans 1.285 eV among these 3 methods, or 15% of their mean size.", "Of the easiest hop and exchange, the easiest hop is lower in r²SCAN+rVV10, PBEsol and RPBE.", "They agree on the sign of each energy that more than one of them gives."], "rates_per_second": {"about": "At 25, 100, 250 and 400 °C, for crossing one copy of that saddle from the site that its barrier counts from, by transition-state theory with no tunnelling or recrossing. Every method takes r²SCAN+rVV10's prefactors, which treat the adatom alone, on a held slab, as a quantum harmonic oscillator. The prefactors haven't been checked against measurements, and an error of 0.1 eV in a barrier changes a rate 49-fold at 25 °C and 5.6-fold at 400 °C.", "hopping, in the easiest direction": {"prefactor": "2.6e12, 2.6e12, 2.6e12, 2.6e12 (from vibrations of 3.3, 3.3 and 7.0 THz at the site, and 4.0 and 7.5 THz across the saddle)", "r²SCAN+rVV10": "1.6e-6, 7.3e-3, 1.1e2, 2.2e4", "PBEsol": "1.1e-6, 5.3e-3, 8.6e1, 1.9e4", "RPBE": "3.2e-5, 8.0e-2, 5.9e2, 8.3e4", "fastest_over_slowest": "30, 15, 6.9, 4.5"}, "exchange with a surface atom": {"prefactor": "2.6e12, 2.6e12, 2.6e12, 2.6e12 (assumed to be that for hopping in the easiest direction, so these rates may be tenfold off or more)", "r²SCAN+rVV10": "3.9e-17, 2.4e-11, 9.6e-5, 4.4e-1", "PBEsol": "4.1e-19, 6.3e-13, 7.2e-6, 5.8e-2", "RPBE": "3.1e-13, 3.2e-8, 1.6e-2, 2.4e1", "fastest_over_slowest": "7.6e5, 5.0e4, 2.3e3, 4.0e2"}}, "routes_in_r²SCAN+rVV10": {"barrier for hopping, in the easiest direction": "Routes of this height span the whole plane. On the corrected potential one of them has 1 move, of 2.7 Å, and advances by (0.0, -2.7) Å.", "barrier for exchange with a surface atom": "On the corrected potential the Ir atom that is pushed out ends 4.0 Å from where the adatom was."}, "sites_and_saddles_in_r²SCAN+rVV10": {"lowest site": {"place": "a fourfold hollow", "nearest_neighbours_A": "4 Ir at 2.61", "height_over_the_clean_slab's_outermost_atom_A": 1.82, "most_displaced_atom_of_the_slab": "Ir, by 0.06 Å", "adatom's_Bader_charge_e": 1.56, "adatom's_Hirshfeld_moment_muB": 0.0, "change_in_the_work_function_eV": -1.27, "atoms_around_the_adatom_A": "Zr 0.00 0.00 0.00; Ir 1.36 1.36 -1.76; Ir -1.36 1.36 -1.76; Ir 1.36 -1.36 -1.76; Ir -1.36 -1.36 -1.76; Ir 0.00 0.00 -3.60"}, "saddle of the hop": {"energy_over_the_lowest_site_eV": 1.077, "place": "a bridge", "nearest_neighbours_A": "1 Ir at 2.39, 1 Ir at 2.40", "height_over_the_clean_slab's_outermost_atom_A": 1.95, "most_displaced_atom_of_the_slab": "Ir, by 0.09 Å", "adatom's_Bader_charge_e": 1.47, "adatom's_Hirshfeld_moment_muB": 0.0, "change_in_the_work_function_eV": -1.31, "adatom's_rough_share_of_the_motion_along_the_path": 0.97, "atoms_around_the_adatom_A": "Zr 0.00 0.00 0.00; Ir -1.44 0.00 -1.91; Ir 1.44 0.00 -1.91; Ir -1.36 -2.69 -1.92; Ir -1.36 2.70 -1.92; Ir 1.36 2.70 -1.92; Ir 1.36 -2.70 -1.92; Ir 0.00 1.36 -3.75; Ir 0.00 -1.36 -3.75"}, "saddle of the exchange": {"energy_over_the_lowest_site_eV": 1.705, "nearest_neighbours_A": "2 Ir at 2.55, 1 Ir at 2.58, 1 Ir at 2.82", "height_over_the_clean_slab's_outermost_atom_A": 1.68, "most_displaced_atom_of_the_slab": "Ir, by 1.51 Å, with its neighbours 2 Ir at 2.42, 1 Zr at 2.58 Å", "adatom's_Bader_charge_e": 1.57, "adatom's_Hirshfeld_moment_muB": 0.0, "change_in_the_work_function_eV": -0.9, "adatom's_rough_share_of_the_motion_along_the_path": 0.19, "atoms_around_the_adatom_A": "Zr 0.00 0.00 0.00; Ir -1.12 1.59 -1.64; Ir 1.59 -1.12 -1.64; Ir -1.79 -1.79 -0.52; Ir 1.61 1.61 -1.66; Ir 0.24 0.24 -3.44"}, "end of the exchange": {"nearest_neighbours_A": "1 Ir at 2.58, 2 Ir at 2.73, 1 Ir at 2.85, 2 Ir at 2.88, 2 Ir at 2.91, 1 Ir at 3.04", "height_over_the_clean_slab's_outermost_atom_A": 0.46, "most_displaced_atom_of_the_slab": "Ir, by 2.72 Å, with its neighbours 1 Ir at 2.53, 2 Ir at 2.57, 1 Zr at 2.58 Å", "place": "in the place of the atom that it pushed out", "adatom's_Bader_charge_e": 1.81, "adatom's_Hirshfeld_moment_muB": 0.0, "change_in_the_work_function_eV": -0.52, "atoms_around_the_adatom_A": "Zr 0.00 0.00 0.00; Ir -1.57 -1.57 1.32; Ir -0.10 2.69 -0.46; Ir 2.69 -0.10 -0.46; Ir 1.24 1.24 -2.25; Ir -2.85 -0.13 -0.39; Ir -0.13 -2.85 -0.39; Ir 1.23 -1.44 -2.21; Ir -1.44 1.23 -2.21; Ir -1.45 -1.45 -2.25; Ir 2.59 2.59 -0.46; Ir 2.61 -2.81 -0.46; Ir -2.81 2.61 -0.46; Ir -2.85 -2.85 -0.45; Ir -0.10 -0.10 -4.19"}}, "clean_surface": {"work_function_eV": {"r²SCAN+rVV10": 5.73, "PBEsol": 5.68, "RPBE": 5.4}, "top_layer's_d_band_centre_from_the_Fermi_level_eV": {"r²SCAN+rVV10": {"Ir": -2.19}}}, "free_atom": {"moment_muB": {"r²SCAN+rVV10": 4.0, "PBEsol": 4.0, "RPBE": 2.0}, "note": "Each is that method's lowest state, while the real atom has 2 unpaired electrons (by ASE's table)."}, "run_times": ["r²SCAN+rVV10 relaxation of a bulk metal in the DFT code (1 atoms): 12 s on 8 vCPUs (AMD EPYC).", "r²SCAN+rVV10 relaxation of a clean slab (80 atoms): 676 s on 16 vCPUs (AMD EPYC).", "search for sites and paths on the learned potential PET-MAD-S v1.6.0 (81 atoms): 188 s on 8 vCPUs (AMD EPYC).", "r²SCAN+rVV10 single points that steer the search in the DFT code, 2 runs (81 atoms): 26 s each on one H100.", "search for sites and paths on the learned potential PET-OMAD-S v1.0.0, corrected to the DFT points so far, 2 runs (81 atoms): 98 to 124 s each on 8 vCPUs (AMD EPYC, Intel Xeon).", "r²SCAN+rVV10 points that settle a minimum, and its search for lower states, in the DFT code, 2 runs (81 atoms): 71 to 72 s each on one H100.", "r²SCAN+rVV10 points that settle a saddle, and its search for lower states, in the DFT code, 2 runs (81 atoms): 66 s each on one H100.", "r²SCAN+rVV10 single point of a clean slab, with the search for lower states, in the DFT code (80 atoms): 773 s on 16 vCPUs (AMD EPYC).", "r²SCAN+rVV10 states of a free atom in the DFT code (1 atoms): 752 s on 8 vCPUs (AMD EPYC).", "r²SCAN+rVV10 single points for the adatom's vibrations in the DFT code, 2 runs (81 atoms): 28 to 34 s each on one H100.", "PBEsol relaxation of a bulk metal in the DFT code (1 atoms): 8 s on 8 vCPUs (AMD EPYC).", "PBEsol relaxation of a clean slab, 2 runs (80 atoms): 42 to 250 s each on 16 vCPUs (AMD EPYC).", "PBEsol single point of a clean slab, with the search for lower states, in the DFT code (80 atoms): 277 s on 16 vCPUs (AMD EPYC).", "PBEsol states of a free atom in the DFT code (1 atoms): 100 s on 8 vCPUs (AMD EPYC).", "PBEsol points that settle a minimum, and its search for lower states, in the DFT code (81 atoms): 35 s on one H100.", "PBEsol points that settle a saddle, and its search for lower states, in the DFT code, 2 runs (81 atoms): 39 to 43 s each on one H100.", "RPBE relaxation of a bulk metal in the DFT code (1 atoms): 9 s on 8 vCPUs (AMD EPYC).", "RPBE relaxation of a clean slab, 2 runs (80 atoms): 30 to 284 s each on 16 vCPUs (AMD EPYC).", "RPBE single point of a clean slab, with the search for lower states, in the DFT code (80 atoms): 300 s on 16 vCPUs (AMD EPYC).", "RPBE states of a free atom in the DFT code (1 atoms): 22 s on 8 vCPUs (AMD EPYC).", "RPBE points that settle a minimum, and its search for lower states, in the DFT code (81 atoms): 34 s on one H100.", "RPBE points that settle a saddle, and its search for lower states, in the DFT code, 2 runs (81 atoms): 31 to 34 s each on one H100."]}